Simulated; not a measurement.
{"formula": "ZrTiSn", "space_group": "I4/mmm", "property": "plasma frequency and Fermi velocity", "method": {"name": "r²SCAN", "program": "The DFT code and BoltzTraP2 26.3.1", "known_error": "In our tests on 28 metals, its plasma frequencies missed the measured ones by 13% in the median and were mostly too high, most of all in the magnets Fe and FeSn, at 1.7 and 2.6 times the measured."}, "notes": ["BoltzTraP2 interpolated the bands from 90 irreducible k-points. The sums over the Fermi surface are at 300 K, without spin–orbit coupling. The plasma frequency is Drude's, unscreened. All electrons are taken to have one mean free path λ, which isn't calculated. Correlations that make electrons heavier are left out.", "These are the figures of the magnetic order that is given, and can change much with that order.", "The remaining notes are on the crystal's structure and ground state.", "r²SCAN can give a metal moments that are too large, or that the real one lacks, and can choose the wrong order."], "caution": "The crystal's structure or ground state is in some doubt; see the notes after the results.", "structure": {"cell": {"a": 4.036, "c": 15.553}, "sites": [["Zr", "4e", 0, 0, 0.1774], ["Ti", "4c", 0, 0.5, 0], ["Sn", "4e", 0, 0, 0.3679]], "relaxed_in": "r²SCAN", "starting_structure": "a calculated one from the Alexandria database"}, "values": {"plasma_frequency_eV": 2.85, "rms_fermi_velocity_1e5_m_per_s": 3.49, "resistivity_times_mean_free_path_1e-16_ohm_m2": 22.4, "lowest_plasma_frequency_eV": 1.6, "highest_plasma_frequency_eV": 3.3, "resistivity_times_mean_free_path_along_best_axis_1e-16_ohm_m2": 17.0, "resistivity_times_mean_free_path_along_worst_axis_1e-16_ohm_m2": 61.1}, "ground_state": {"method": "r²SCAN", "program": "dft", "energy_above_hull_meV_per_atom": 6, "magnetic_order": "antiferromagnetic"}, "notes_on_the_results": {"notes": ["The plasma frequency is 3.30 eV in the ab plane and 1.60 along c, with a root mean square of 2.85. On their own k-mesh, these sums have 0.54 states per eV and atom at the Fermi level.", "The resistivity times λ is 17.0 × 10⁻¹⁶ Ω m² in the ab plane and 61.1 along c, with a harmonic mean of 22.4.", "The remaining notes are on the crystal's structure and ground state.", "Another structure of this formula, one from Alexandria in space group P4/nmm, lies 5 meV per atom below the crystal."]}, "run_times": {"this_property": ["r²SCAN single point with band energies, 3 runs (12 atoms, 576 k-points, spin-polarised): from 30 s (bands at 44 k-points) to 72 s (bands at 320 k-points) on 16 vCPUs (Intel Xeon), summing to 2.2 min.", "BoltzTraP2, band interpolation and Boltzmann transport, 2 runs (12 atoms, 16 bands): 4 s (44 irreducible k-points) and 4 s (90 irreducible k-points) on 4 vCPUs (AMD EPYC).", "Together these used 36 vCPU-minutes."]}}